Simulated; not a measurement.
{"material": "ZrGa on c-BN(001)", "family": "contacts to nitride semiconductors", "design": {"semiconductor": "c-BN", "face": "(001)", "contact": "ZrGa"}, "name": "ZrGa on c-BN(001)", "semiconductor": "c-BN", "semiconductor_face": "(001)", "contact": "ZrGa", "contact_structure": "relaxed from COD 1522708", "contact_space_group": "I4_1/amd", "spin": "none, so any magnetic order is left out", "terminating_element": null, "segregated_element": null, "method": "Periodic cells of alternating semiconductor and contact, each with two interfaces and its own orientation of the contact, which takes the strain. The learned potential PET-MAD chose each cell's endings and arrangement. Our DFT code then relaxed all but the semiconductor's middle in r²SCAN (PAW, 480 eV). A barrier joins r²SCAN's Fermi level to the bulk's HSE06 band edges through the electrostatic potential in that middle, with spin–orbit coupling in the valence edge. It and the interface energy are means of the cell's two interfaces. The interface energy is against the bulk semiconductor and the strained contact, whose strain energy is the learned potential's, at the chemical potentials given, which are in the middle of any range that is left free, and against the pure element for any added atoms. That with no reservoir has each cell at the potentials that favour it least, of those that the two crystals allow. A relaxation has settled once its forces are under 0.12 eV/Å and the next step promises under 0.03 eV, or once they are under 0.35 eV/Å and two steps have gained under 0.03 eV.", "check_against_measurements": {"summary": "This method failed its comparison with measurements on such contacts. Against published electron barriers of 13 contacts on GaN and AlN, it was 1.16 eV off (root mean square), though studies of n-type and p-type layers differ by more than that among themselves. Within one study, the difference between two contacts was 1.00 eV off, which is worse than the 0.42 eV of predicting none. AlGaN₂, BN, most compounds and interface energies are unchecked. That comparison came before the search was made to favour stoichiometric faces, and a rerun of most of its cases was still worse than predicting none. The calculated gaps of GaN and AlN are 3.15 and 5.61 eV, against a measured 3.43 (Liu et al., MRS Proceedings) and 6.02 (Physical Review B 82, 075208, 2010). So these values are this method's, and aren't known to be a real contact's.", "properties": {}}, "notes": ["with one cell, the barrier is that of the arrangement found, and another search could give a different one", "every interface is clean and at 0 K; the search lets the outer 3 to 4 Å of each crystal mix, which for a reactive metal can take up most or all of the contact, as that may be only 11 Å thick", "the search is short and can miss the lowest arrangement, and the barriers have no image lowering or band bending", "the k-mesh is shifted to leave out the zone's centre, so states at a band's very edge aren't sampled; a negative barrier means that the Fermi level lies in the band, and its size is rough", "VASP supplied the band edges' small steps from the k-mesh to the true extrema, and the spin–orbit shift", "in choosing the cells, any more or less N than a stoichiometric face has was priced at whichever end of the semiconductor's range of chemical potentials favours it least"], "electron_barrier_eV": 2.71, "hole_barrier_eV": 3.07, "hse06_band_gap_eV": 5.78, "interface_energy_J_per_m2": 3.51, "interface_energy_with_no_reservoir_J_per_m2": 3.83, "values_are": "means over the cells", "cells_without_a_result": 0, "barrier_standard_error_eV": 0.45, "barrier_standard_error_is": "from the difference between a cell's two interfaces", "chemical_potentials_against_the_elements_eV": {"B": -1.32, "N": -1.32, "Zr": -0.73, "Ga": -0.73}, "cells": [{"contact_face": "(001)", "contact_strains_percent": [4.3, 4.3], "area_angstrom2": 32.6, "formula": "B45Ga16N46Zr16", "electron_barrier_eV": 2.71, "hole_barrier_eV": 3.07, "interface_energy_J_per_m2": 3.51, "rough_electron_barriers_at_the_semiconductors_upper_and_lower_faces_from_the_field_in_its_middle_eV": [3.16, 2.26], "k_mesh": [6, 6, 1], "largest_force_eV_per_angstrom": 0.283, "relaxation_settled": true, "thickest_mixed_layer_angstrom": 0.0, "contact_atoms": 32, "contact_atoms_over_3.6_angstrom_from_the_semiconductors": 24, "structure_from_the_learned_potential": {"lattice_angstrom": [[2.555, 5.11, 0.0], [-5.11, 2.555, 0.0], [-1.798, -0.587, 36.683]], "species": ["Zr", "Zr", "Zr", "Zr", "Ga", "Ga", "N", "N", "N", "B", "B", "B", "B", "B", "N", "N", "N", "N", "N", "B", "B", "B", "B", "B", "N", "N", "N", "N", "N", "B", "B", "B", "B", "B", "N", "N", "N", "N", "N", "B", "B", "B", "B", "B", "N", "N", "N", "N", "N", "B", "B", "B", "B", "B", "N", "N", "N", "N", "N", "B", "B", "B", "B", "B", "N", "N", "N", "N", "N", "B", "B", "B", "B", "B", "N", "N", "N", "N", "N", "B", "B", "B", "B", "B", "N", "N", "N", "N", "N", "B", "B", "B", "B", "B", "N", "N", "N", "Ga", "Zr", "Zr", "Ga", "Zr", "Zr", "Ga", "Ga", "Ga", "Ga", "Zr", "Zr", "Zr", "Zr", "Ga", "Ga", "Ga", "Ga", "Zr", "Zr", "Zr", "Zr", "Ga", "Ga", "Ga", "Ga"], "cartesian_positions_angstrom": [[0.584, 3.222, -11.904], [-3.147, 1.868, -11.9], [-2.002, 4.002, -9.669], [-0.535, 1.117, -9.653], [1.107, 3.412, -9.225], [-1.108, 6.812, -9.222], [-1.29, 2.551, -8.143], [-1.245, 5.214, -8.07], [1.247, 5.008, -8.067], [-0.0, 5.11, -7.22], [-0.152, 2.551, -7.173], [-2.417, 2.55, -7.172], [-2.394, 5.129, -7.154], [2.402, 5.086, -7.157], [-2.569, 3.834, -6.35], [0.008, 1.268, -6.344], [-0.01, 3.822, -6.309], [-2.556, 6.382, -6.318], [-2.549, 1.287, -6.306], [-3.831, 3.831, -5.424], [1.269, 3.823, -5.401], [-1.269, 6.398, -5.397], [-1.287, 1.277, -5.385], [-1.271, 3.828, -5.385], [1.28, 5.106, -4.511], [-3.833, 5.103, -4.518], [-3.832, 2.56, -4.514], [-1.275, 5.111, -4.512], [-1.275, 2.552, -4.502], [0.003, 5.111, -3.6], [-2.556, 2.557, -3.6], [-2.555, 5.111, -3.605], [0.003, -0.001, -3.603], [0.005, 2.554, -3.599], [0.0, 6.387, -2.71], [-2.555, 3.832, -2.71], [-2.555, 6.387, -2.71], [0.0, 1.278, -2.71], [0.0, 3.832, -2.71], [1.278, 3.832, -1.807], [-1.278, 1.278, -1.807], [-1.278, 3.832, -1.807], [-1.278, 6.387, -1.807], [-3.832, 3.832, -1.807], [1.278, 5.11, -0.903], [-1.278, 2.555, -0.903], [-1.278, 5.11, -0.903], [-3.832, 2.555, -0.903], [-3.832, 5.11, -0.903], [-2.555, 5.11, 0.0], [0.0, 0.0, 0.0], [0.0, 2.555, 0.0], [0.0, 5.11, 0.0], [-2.555, 2.555, 0.0], [-2.555, 6.387, 0.903], [0.0, 1.278, 0.903], [0.0, 3.832, 0.903], [0.0, 6.387, 0.903], [-2.555, 3.832, 0.903], [-1.278, 3.832, 1.807], [-1.278, 6.387, 1.807], [-3.832, 3.832, 1.807], [1.278, 3.832, 1.807], [-1.278, 1.278, 1.807], [-1.278, 5.11, 2.71], [-3.832, 2.555, 2.71], [-3.832, 5.11, 2.71], [1.278, 5.11, 2.71], [-1.278, 2.555, 2.71], [0.0, 2.556, 3.597], [-0.001, 5.105, 3.608], [-2.553, 2.558, 3.598], [-2.549, 5.104, 3.617], [-0.004, 0.004, 3.607], [-2.551, 1.29, 4.498], [0.001, 3.821, 4.509], [-2.532, 3.823, 4.521], [0.013, 1.282, 4.509], [-2.552, 6.385, 4.52], [-1.277, 1.289, 5.371], [-1.269, 6.414, 5.399], [1.258, 3.814, 5.403], [-3.805, 3.815, 5.408], [-1.248, 3.826, 5.427], [1.252, 5.103, 6.268], [-3.83, 5.073, 6.325], [-3.804, 2.567, 6.325], [-1.259, 5.127, 6.327], [-1.248, 2.538, 6.339], [0.018, 5.376, 7.067], [-0.013, 0.043, 7.155], [0.007, 2.188, 7.203], [-2.589, 5.14, 7.263], [-2.492, 2.611, 7.302], [-2.467, 1.266, 8.113], [-2.683, 6.498, 8.117], [-2.428, 3.909, 8.15], [0.513, 3.276, 9.083], [-0.755, 0.714, 9.452], [-1.352, 5.492, 9.515], [-3.188, 3.45, 9.915], [0.799, 3.218, 11.803], [-3.066, 1.904, 12.071], [-0.515, 0.685, 12.405], [-1.78, 4.503, 12.364], [-2.462, 6.408, 14.106], [-1.127, 2.596, 14.092], [-3.698, 3.867, 14.667], [0.125, 5.128, 14.701], [-1.162, 2.595, 16.888], [-2.437, 6.426, 16.891], [0.117, 5.153, 17.501], [-3.715, 3.873, 17.488], [-0.518, 0.682, 19.139], [-1.8, 4.512, 19.139], [-3.073, 1.956, 19.738], [0.758, 3.234, 19.743], [-0.525, 0.684, 21.945], [-1.799, 4.515, 21.949], [-3.078, 1.961, 22.538], [0.756, 3.24, 22.553], [0.128, 5.154, 24.181], [-3.725, 3.878, 24.171]]}, "structure_relaxed_in_r2scan": {"lattice_angstrom": [[2.555, 5.11, 0.0], [-5.11, 2.555, 0.0], [-1.802, -0.537, 36.611]], "species": ["Zr", "Zr", "Zr", "Zr", "Ga", "Ga", "N", "N", "N", "B", "B", "B", "B", "B", "N", "N", "N", "N", "N", "B", "B", "B", "B", "B", "N", "N", "N", "N", "N", "B", "B", "B", "B", "B", "N", "N", "N", "N", "N", "B", "B", "B", "B", "B", "N", "N", "N", "N", "N", "B", "B", "B", "B", "B", "N", "N", "N", "N", "N", "B", "B", "B", "B", "B", "N", "N", "N", "N", "N", "B", "B", "B", "B", "B", "N", "N", "N", "N", "N", "B", "B", "B", "B", "B", "N", "N", "N", "N", "N", "B", "B", "B", "B", "B", "N", "N", "N", "Ga", "Zr", "Zr", "Ga", "Zr", "Zr", "Ga", "Ga", "Ga", "Ga", "Zr", "Zr", "Zr", "Zr", "Ga", "Ga", "Ga", "Ga", "Zr", "Zr", "Zr", "Zr", "Ga", "Ga", "Ga", "Ga"], "cartesian_positions_angstrom": [[0.604, 3.189, -11.894], [-3.167, 1.924, -11.897], [-1.87, 4.017, -9.738], [-0.689, 1.091, -9.739], [1.158, 3.34, -9.187], [-1.158, 6.882, -9.188], [-1.277, 2.556, -8.154], [-1.261, 5.211, -8.07], [1.264, 5.009, -8.068], [0.0, 5.113, -7.248], [-0.121, 2.562, -7.198], [-2.436, 2.554, -7.199], [-2.445, 5.134, -7.195], [2.446, 5.086, -7.189], [-2.569, 3.842, -6.352], [0.013, 1.274, -6.354], [-0.01, 3.822, -6.31], [-2.555, 6.385, -6.321], [-2.544, 1.294, -6.309], [-3.833, 3.831, -5.436], [1.269, 3.824, -5.415], [-1.269, 6.398, -5.413], [-1.28, 1.275, -5.404], [-1.275, 3.836, -5.405], [1.28, 5.106, -4.513], [-3.831, 5.105, -4.521], [-3.837, 2.56, -4.518], [-1.282, 5.114, -4.512], [-1.281, 2.556, -4.511], [-0.0, 5.11, -3.61], [-2.56, 2.556, -3.61], [-2.559, 5.11, -3.609], [0.0, 0.0, -3.608], [0.002, 2.553, -3.611], [0.0, 6.387, -2.71], [-2.555, 3.832, -2.71], [-2.555, 6.387, -2.71], [0.0, 1.278, -2.71], [0.0, 3.832, -2.71], [1.278, 3.832, -1.807], [-1.278, 1.278, -1.807], [-1.278, 3.832, -1.807], [-1.278, 6.387, -1.807], [-3.832, 3.832, -1.807], [1.278, 5.11, -0.903], [-1.278, 2.555, -0.903], [-1.278, 5.11, -0.903], [-3.832, 2.555, -0.903], [-3.832, 5.11, -0.903], [-2.555, 5.11, 0.0], [0.0, 0.0, 0.0], [0.0, 2.555, 0.0], [0.0, 5.11, 0.0], [-2.555, 2.555, 0.0], [-2.555, 6.387, 0.903], [0.0, 1.278, 0.903], [0.0, 3.832, 0.903], [0.0, 6.387, 0.903], [-2.555, 3.832, 0.903], [-1.278, 3.832, 1.807], [-1.278, 6.387, 1.807], [-3.832, 3.832, 1.807], [1.278, 3.832, 1.807], [-1.278, 1.278, 1.807], [-1.278, 5.11, 2.71], [-3.832, 2.555, 2.71], [-3.832, 5.11, 2.71], [1.278, 5.11, 2.71], [-1.278, 2.555, 2.71], [-0.001, 2.551, 3.611], [-0.003, 5.108, 3.616], [-2.553, 2.56, 3.608], [-2.551, 5.104, 3.623], [-0.002, -0.006, 3.618], [-2.561, 1.292, 4.501], [-0.007, 3.823, 4.515], [-2.541, 3.825, 4.524], [0.002, 1.275, 4.507], [-2.566, 6.378, 4.528], [-1.288, 1.291, 5.386], [-1.28, 6.407, 5.419], [1.247, 3.8, 5.425], [-3.812, 3.818, 5.42], [-1.258, 3.815, 5.448], [1.248, 5.098, 6.265], [-3.854, 5.067, 6.341], [-3.814, 2.564, 6.328], [-1.279, 5.124, 6.332], [-1.251, 2.535, 6.35], [0.011, 5.342, 7.086], [-0.023, 0.065, 7.145], [-0.004, 2.211, 7.234], [-2.602, 5.14, 7.273], [-2.498, 2.608, 7.322], [-2.467, 1.266, 8.097], [-2.715, 6.527, 8.129], [-2.448, 3.917, 8.16], [0.496, 3.338, 9.061], [-0.744, 0.712, 9.428], [-1.348, 5.572, 9.527], [-3.159, 3.468, 9.894], [0.742, 3.304, 11.836], [-3.093, 1.982, 12.067], [-0.536, 0.756, 12.373], [-1.807, 4.588, 12.32], [-2.475, 6.486, 14.111], [-1.139, 2.663, 14.066], [-3.704, 3.946, 14.605], [0.119, 5.191, 14.637], [-1.167, 2.663, 16.861], [-2.449, 6.482, 16.881], [0.12, 5.198, 17.419], [-3.719, 3.927, 17.419], [-0.522, 0.743, 19.076], [-1.799, 4.558, 19.081], [-3.076, 2.015, 19.637], [0.766, 3.281, 19.649], [-0.541, 0.736, 21.864], [-1.798, 4.576, 21.873], [-3.084, 2.023, 22.436], [0.749, 3.29, 22.476], [0.101, 5.207, 24.055], [-3.715, 3.938, 24.056]]}}], "notes_on_the_results": {"notes": ["the search could add or remove atoms at the chemical potentials given, as if from a reservoir, and the interface energy includes what that gained; had the two crystals been their only source, with pure elements left over, the same cells would give 3.83 J/m², or less if those elements reacted in turn"]}, "run_times": ["structure search with the learned potential PET-MAD, 2 runs (97 to 123 atoms): 736 to 971 s each on 16 vCPUs (AMD EPYC).", "r²SCAN relaxation in our DFT code (123 atoms): 203 s on 16 vCPUs (Intel Xeon).", "r²SCAN single point in our DFT code (123 atoms): 529 s on 16 vCPUs (Intel Xeon)."]}